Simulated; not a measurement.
{"formula": "TlCuMnCl5", "space_group": "C2/c", "property": "band gap", "method": {"name": "HSE06, without phonons or spin–orbit coupling, but for the values that name the coupling", "program": "dft", "known_error": "In our tests on 44 magnetic insulators of 3d metals, HSE06 missed the measured gap, mostly an edge of absorption, by 0.7 eV on average, and was usually too wide."}, "notes": ["The least direct gap is taken within one spin.", "HSE06's band edges were sought on its k-mesh, at points where the ground state's bands lie at or near their edges, and where its own levels pointed to a narrower gap. So a place that symmetry doesn't fix is usually taken from those bands, and is only rough.", "HSE06 can hold up moments and open a false gap in a compound that is really a metal, as many with one d electron or a mixed valence are.", "That is with the moments along c, and is only an estimate, since a magnet's band edges may be other states in the two methods.", "Coordinates of k are in the reciprocal axes of the conventional cell.", "The remaining notes are on the crystal's structure and ground state.", "r²SCAN binds monovalent Cu in halides too weakly against divalent Cu and the metal, by 0.3 to 0.5 eV for each Cu atom in our tests against measurement. So it makes the real CuCl, CuBr and CuI unstable, and halides with less Cu too stable.", "r²SCAN+U+rVV10 can choose the wrong magnetic order, or give one to a crystal that really has none."], "values": {"band_gap_eV": 1.16, "gap_type": "indirect", "valence_top_at": "zone-boundary point k = (0.5, 0.5, 0)", "conduction_bottom_at": "near k = (0.05, 1, −0.37)", "least_direct_gap_eV": 1.3, "least_direct_gap_at": "zone-boundary point k = (0.5, 0.5, 0)", "band_gap_with_spin_orbit_eV": 1.16, "sizes_of_the_largest_moments_within_atomic_spheres_μB": {"Mn": 4.41, "Cu": 0.65}}, "structure": {"cell": {"a": 7.861, "b": 11.847, "c": 9.138, "beta": 110.49}, "sites": [["Tl", "4e", 0, 0.3344, 0.25], ["Cu", "4e", 0, 0.6758, 0.25], ["Mn", "4a", 0, 0, 0], ["Cl", "4e", 0, 0.0696, 0.25], ["Cl", "8f", 0.0793, 0.2042, 0.5932], ["Cl", "8f", 0.1697, 0.4425, 0.9383]], "relaxed_in": "r²SCAN+U+rVV10 (U = 1.7 eV on Mn)", "starting_structure": "a calculated one from the Alexandria database"}, "ground_state": {"method": "r²SCAN+U+rVV10", "program": "dft", "energy_above_hull_meV_per_atom": 63, "band_gap_eV": 0.09, "band_gap_with_spin_orbit_eV": 0.09, "magnetic_order": "ferrimagnetic"}, "notes_on_the_results": {"notes": ["Both edges belong to the majority spin.", "Spin–orbit coupling doesn't change the gap in r²SCAN+U+rVV10 on this structure, and so is taken not to change HSE06's.", "The coupling changes the ground state's gap by at most a third, and on average narrows its direct gaps by under a third of the least one, so the bands are taken not to be inverted by it."]}, "run_times": {"this_property": ["HSE06 single point with band energies, 2 runs (16 atoms, 3×3×3 k-mesh, bands at 8 k-points, spin-polarised): 87 to 88 s each on 16 vCPUs (Intel Xeon)."]}}